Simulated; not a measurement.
{"formula": "LiCuMgS2", "space_group": "Pccm", "property": "spin–orbit splittings at the band edges", "method": {"name": "r²SCAN with spin–orbit coupling", "program": "dft", "known_error": "In our tests on 11 semiconductors with no atom heavier than tellurium, r²SCAN's split-off energies were typically 5% under the measured ones (in Carrier and Wei, arXiv:cond-mat/0403409), while its gaps are usually too narrow, and its spin splittings have had only one test against measurement (Sakano et al., arXiv:1205.3005)."}, "notes": ["The bands, and so the gap, were made self-consistent with spin–orbit coupling, with no atom moved.", "The crystal has an inversion, which with time reversal keeps every level twofold, so no band's spins are split.", "Coordinates of k are in the reciprocal axes of the conventional cell.", "The remaining notes are on the crystal's structure and ground state.", "r²SCAN puts Cu's and Ag's filled d levels too high, so such a compound's gap is typically 0.6 to 1.1 eV too narrow, and can close."], "structure": {"cell": {"a": 5.349, "b": 5.668, "c": 6.347}, "sites": [["Li", "2e", 0, 0, 0.25], ["Cu", "2d", 0.5, 0, 0], ["Mg", "2h", 0.5, 0.5, 0.25], ["S", "4q", 0.2326, 0.2767, 0]], "relaxed_in": "r²SCAN", "starting_structure": "a calculated one from the Alexandria database"}, "values": {"r²SCAN_gap_without_the_coupling_eV": 2.36, "r²SCAN_gap_with_the_coupling_eV": 2.34, "valence_top_at": "zone-boundary point k = (0.5, 0, 0)", "conduction_bottom_at": "Γ", "valence_spin_splitting_meV": 0, "valence_spin_splitting_coefficient_α_eV_Å": 0, "conduction_spin_splitting_meV": 0, "conduction_spin_splitting_coefficient_α_eV_Å": 0}, "ground_state": {"method": "r²SCAN", "program": "dft", "energy_above_hull_meV_per_atom": 87, "magnetic_order": "none"}, "notes_on_the_results": {"notes": ["Without the coupling, neither edge is a threefold level that lies clear of the other bands, so no split-off energy is given."]}, "run_times": {"this_property": ["r²SCAN+SOC single point with band energies (10 atoms, 48 k-points, with a search for the band edges over many further k-points): 9 s on 16 vCPUs (Intel Xeon)."]}}